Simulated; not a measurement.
{"about": "The threshold displacement energy is the least kinetic energy that one atom of a crystal has to be given for a defect to be left behind. It decides which ions and electrons damage the crystal in plasma etching, ion implantation and electron microscopy, and it depends strongly on the direction of the kick.", "case": "Mg, bonded to 6 O, in MgO (rock salt structure), kicked in one direction (random direction 1, along [−0.1 0.11 −1], 8° from pointing at a bonded neighbour)", "series": ["Displacing Mg, bonded to 6 O, in MgO (rock salt structure), as the kick's direction (indexed in cubic axes) changes", "Displacing an atom A, bonded to 6 X, in crystals AX of the rock salt structure, with the kick's direction fixed (random direction 1, along [−0.1 0.11 −1], 8° from pointing at a bonded neighbour), as the crystal changes"], "method": "Born–Oppenheimer molecular dynamics in r²SCAN, in VASP (plane waves to 400 eV, the PAW files Mg, O_GW_new, the Γ point alone, no spin, and Gaussian smearing of 0.1 eV), in a cell of 184 atoms at the lattice constants of r²SCAN. One atom of the relaxed crystal is given the kick, and our own velocity Verlet integrator moves the atoms on VASP's forces. Friction on the half of the atoms that lie farthest from the kick stands in for the rest of the crystal. A trajectory ends once every atom is back on a site of its own element, though not necessarily its first one, or once the damage has stopped changing. What is left is then relaxed, and counts as damage if an atom is still out of place and the cell lies over 0.5 eV above the perfect one. The kick is raised in strides of 20%, or more while no atom gets far, and the first stride that leaves damage is halved. Where an atom first went over 1.8 bonds and came back, at under two thirds of the threshold, the kicks 9.5% on either side are tried too.", "limits": "The nuclei are classical and start at rest, with no thermal or zero-point motion, which would blur the threshold. The electrons stay in their lowest state without spin, so excited states and doping play no part. The cell as a whole is neutral, though a vacancy and an interstitial in it can take opposite charges. Damage counts as lasting if it's still there at the end, however small the barrier to its healing, so much of it may not survive at room temperature. A stronger kick doesn't always leave more damage, and a narrow window of damage can be missed between the kicks that were tried, or below them.", "tests_of_the_method": "The cell's size, the friction and the rules for ending a trajectory were tested without DFT, on 180 thresholds in eight classical models of Si, diamond, SiC, GaN, CdTe, quartz and MgO, against longer runs in cells of about 4,000 atoms with no friction, and with the damage relaxed in both. Of the thresholds for any damage, 60% were the same and 86% within 20%, but 8% differed by over a factor of 1.5, and those for a vacancy and an interstitial did about as well. In the same models a search in steps of 9.5% found a lower window of damage in a tenth of the cases, a median 30% lower. The PAW files' errors at short range are from two free atoms' energy in r²SCAN, in VASP at 400 eV, less that with all electrons, in PySCF. Of 24 relaxed vacancy–interstitial pairs that were drawn at random (in Al2O3, AlN, GaAs, Ge, MgO, Si3N4, SiC, SiGe, SiO2), and run for 0.5 ps at about 250 K, 24 lasted. ", "lab_check": "In oxides this method missed its check against measurements. It sets r²SCAN's least threshold for a vacancy and an interstitial, over 10 to 16 directions, against one study's least threshold for each atom, as measured by irradiation with electrons: Al in Al2O3, 16.4 against 18 eV (−9%, Radiation Effects 74, 181 (1983)); O in Al2O3, 21.6 against 76 eV (−72%, Radiation Effects 74, 181 (1983)); O in MgO, 19.7 against 49 eV (−60%, J. Chem. Phys. 90, 807 (1989)). Other measurements for O in Al2O3 run from 40 to 90 eV. The median error is 60%, against a pass mark of 25%. Of the 3 pairs whose measured values differ by a factor of 1.5 or more, 3 are in the right order, against a mark of 80%, and the error in their log ratios is 81% of those ratios' size, against a mark of 50%. That is 3 of the 6 atoms that were planned, and the rest were left out for their cost and their little use in chips. Our damage may be among any element and has to last only a picosecond or less, whereas a measurement is put down to one element, and sees only defects that last far longer. The cause of the miss isn't known. These lowest pairs were each run for 0.5 ps at about 280 K and at 890 K. That of O in Al2O3 healed in one of its two runs, but the next lowest, at 23.7 eV, lasted, as did the other two.", "crystal_in_r²SCAN": {"name": "MgO (rock salt structure)", "axes_in_which_directions_are_indexed_Å": {"a": [4.195, 0.0, 0.0], "b": [0.0, 4.195, 0.0], "c": [0.0, 0.0, 4.195]}, "volume_per_atom_Å³": 9.23, "masses_Da": {"Mg": 24.3, "O": 16.0}, "shortest_distance_between_the_supercell's_images_Å": 12.9, "the_struck_atom's_bonds_Å": {"O": [2.1, 2.1, 2.1, 2.1, 2.1, 2.1]}, "the_struck_atom's_Bader_charge": 1.66, "mean_Bader_charges": {"Mg": 1.66, "O": -1.66}}, "direction": {"name": "random direction 1, along [−0.1 0.11 −1], 8° from pointing at a bonded neighbour", "unit_vector": [-0.098, 0.108, -0.989], "atoms_near_its_line": [{"element": "O", "ahead_Å": 0.21, "aside_Å": 2.09}, {"element": "O", "ahead_Å": 0.23, "aside_Å": 2.09}, {"element": "O", "ahead_Å": 2.08, "aside_Å": 0.31}, {"element": "Mg", "ahead_Å": 2.28, "aside_Å": 1.9}, {"element": "Mg", "ahead_Å": 2.3, "aside_Å": 1.87}, {"element": "Mg", "ahead_Å": 4.15, "aside_Å": 0.61}, {"element": "O", "ahead_Å": 4.36, "aside_Å": 1.74}, {"element": "O", "ahead_Å": 4.38, "aside_Å": 1.69}]}, "threshold_displacement_energy_in_r²SCAN": {"for_any_lasting_damage": {"eV": 93.0, "between_eV": [88.7, 97.2]}, "for_a_vacancy_and_an_interstitial": {"eV": 93.0, "between_eV": [88.7, 97.2]}, "about": "Each is the middle of the two kicks that it lies between. The second needs an empty site: one that is left over when as many sites as possible are each given an atom of their own, within 0.8 of their shortest bond, or 0.65 for an atom of another element that has a nearer site. The second is usually sought up to three times the first, or 153 eV. The first also counts switched bonds and swapped atoms, if they cost over 0.5 eV. Either counts damage among any of the crystal's elements, and not only the struck one."}, "kicks_tried_in_r²SCAN": [{"kick_eV": 11.9, "outcome": "no damage: the crystal healed", "farthest_move_of_the_struck_atom_Å": 0.95, "most_kinetic_energy_of_another_atom_eV": 5.4, "fs": 42, "steps": 23, "drift_in_energy_as_percent_of_the_kick": 1.2}, {"kick_eV": 17.2, "outcome": "no damage: the crystal healed", "farthest_move_of_the_struck_atom_Å": 1.08, "most_kinetic_energy_of_another_atom_eV": 8.6, "fs": 46, "steps": 29, "drift_in_energy_as_percent_of_the_kick": 0.4}, {"kick_eV": 24.8, "outcome": "no damage: the crystal healed", "farthest_move_of_the_struck_atom_Å": 1.23, "most_kinetic_energy_of_another_atom_eV": 13.3, "fs": 51, "steps": 37, "drift_in_energy_as_percent_of_the_kick": 0.4}, {"kick_eV": 35.7, "outcome": "no damage: the crystal healed", "farthest_move_of_the_struck_atom_Å": 1.44, "most_kinetic_energy_of_another_atom_eV": 20.4, "fs": 81, "steps": 56, "drift_in_energy_as_percent_of_the_kick": 0.5}, {"kick_eV": 42.8, "outcome": "no damage: the crystal healed", "farthest_move_of_the_struck_atom_Å": 1.59, "most_kinetic_energy_of_another_atom_eV": 25.1, "fs": 90, "steps": 64, "drift_in_energy_as_percent_of_the_kick": 0.3}, {"kick_eV": 51.4, "outcome": "no damage: the crystal healed", "farthest_move_of_the_struck_atom_Å": 1.78, "most_kinetic_energy_of_another_atom_eV": 30.5, "fs": 96, "steps": 72, "drift_in_energy_as_percent_of_the_kick": 0.1}, {"kick_eV": 61.6, "outcome": "no damage: the crystal healed", "farthest_move_of_the_struck_atom_Å": 2.01, "most_kinetic_energy_of_another_atom_eV": 37.4, "fs": 110, "steps": 82, "drift_in_energy_as_percent_of_the_kick": -0.2}, {"kick_eV": 74.0, "outcome": "no damage: the crystal healed", "farthest_move_of_the_struck_atom_Å": 2.3, "most_kinetic_energy_of_another_atom_eV": 45.5, "fs": 132, "steps": 92, "drift_in_energy_as_percent_of_the_kick": -0.3}, {"kick_eV": 88.7, "outcome": "no damage: the crystal healed, after 2 Mg atoms had changed places", "farthest_move_of_the_struck_atom_Å": 4.78, "most_kinetic_energy_of_another_atom_eV": 54.6, "fs": 336, "steps": 183, "drift_in_energy_as_percent_of_the_kick": 0.1}, {"kick_eV": 97.2, "outcome": "damage (empty sites: 1 O; atoms between sites or sharing one: 2 O)", "farthest_move_of_the_struck_atom_Å": 4.71, "most_kinetic_energy_of_another_atom_eV": 60.1, "stored_energy_eV": 10.05, "fs": 514, "steps": 221, "drift_in_energy_as_percent_of_the_kick": 0.3}, {"kick_eV": 106.0, "outcome": "damage (empty sites: 1 O; atoms between sites or sharing one: 2 O)", "farthest_move_of_the_struck_atom_Å": 4.33, "most_kinetic_energy_of_another_atom_eV": 65.3, "stored_energy_eV": 10.05, "fs": 451, "steps": 219, "drift_in_energy_as_percent_of_the_kick": 0.1}], "course_of_the_weakest_damaging_kick_in_r²SCAN": {"kick_eV": 97.2, "columns": ["fs", "the struck atom's distance from its site, Å", "its kinetic energy, eV", "the cell's potential energy, eV"], "rows": [[3.25, 0.89, 82.95, 13.57], [4.5, 1.18, 55.98, 34.25], [6.9, 1.55, 16.77, 25.94], [10.3, 1.83, 11.09, 49.33], [15.1, 2.17, 7.57, 33.69], [22.96, 2.64, 3.07, 51.15], [34.62, 3.06, 2.08, 55.4], [51.58, 3.47, 1.92, 61.81], [77.66, 3.8, 2.6, 53.81], [114.4, 4.12, 0.39, 50.07], [170.72, 3.93, 0.07, 46.45], [258.21, 4.4, 0.05, 39.12], [384.77, 4.5, 0.19, 30.47]], "highest_potential_energy": {"eV": 66.78, "as_percent_of_the_kick": 69, "fs": 62.5, "the_struck_atom's_distance_from_its_site_Å": 3.63}, "most_kinetic_energy_of_another_atom": {"element": "O", "eV": 60.14, "fs": 7.8}, "closest_approaches_Å": {"Mg–Mg": 1.75, "Mg–O": 0.99, "O–O": 1.24}, "error_of_the_PAW_files_for_two_free_atoms_that_close_as_percent_of_the_kick": {"Mg–Mg": -0.1, "Mg–O": 0.6, "O–O": 0.1}}, "what_it_leaves_in_r²SCAN": {"kick_eV": 97.2, "the_struck_atom_ends": "on another site of its own element, 4.2 Å from its start", "empty_sites": [{"element": "O", "from_the_struck_atom's_site_Å": 2.1}], "atoms_out_of_place": 2, "those_atoms": [{"atom": "another O (number 179)", "moved_Å": 2.42, "nearest_site": "O", "from_that_site_Å": 0.71, "from_the_nearest_empty_site_or_its_periodic_image_Å": 4.84, "shares_that_site_with_number": 109, "neighbours_Å": [["O", 1.41], ["Mg", 1.92], ["Mg", 1.92], ["Mg", 1.92]]}, {"atom": "another O (number 109)", "moved_Å": 0.71, "nearest_site": "O", "from_that_site_Å": 0.71, "from_the_nearest_empty_site_or_its_periodic_image_Å": 5.51, "shares_that_site_with_number": 179, "neighbours_Å": [["O", 1.41], ["Mg", 1.92], ["Mg", 1.92], ["Mg", 1.92]]}], "atoms_that_took_a_like_atom's_site": 3, "stored_energy_eV": 10.05, "stored_as_percent_of_the_kick": 10}, "energies_by_method": {"about": "Single points in VASP, without spin, on the r²SCAN structures from the kick of 97.2 eV, each less the perfect cell's energy in the same method. They show how far the methods agree on the energies behind the threshold, and aren't thresholds themselves.", "potential_energy_of_its_highest_frame": {"r²SCAN": {"eV": 66.78}, "PBEsol": {"eV": 64.11, "percent_over_r²SCAN": -4.0}, "RPBE": {"eV": 67.38, "percent_over_r²SCAN": 0.9}, "HSE06": {"eV": 66.36, "percent_over_r²SCAN": -0.6}, "with_other_settings": {"r²SCAN on four k-points": {"eV": 66.79, "percent_over_r²SCAN": 0.0}, "r²SCAN at 900 eV, with the PAW files Mg_pv, O_h_GW": {"eV": 67.82, "percent_over_r²SCAN": 1.6}}, "the_methods_agree_on_its_sign": true}, "energy_stored_in_the_relaxed_damage": {"r²SCAN": {"eV": 10.05}, "PBEsol": {"eV": 9.31, "percent_over_r²SCAN": -7.3}, "RPBE": {"eV": 9.8, "percent_over_r²SCAN": -2.4}, "HSE06": {"eV": 9.67, "percent_over_r²SCAN": -3.7}, "with_other_settings": {"r²SCAN on four k-points": {"eV": 10.08, "percent_over_r²SCAN": 0.4}, "r²SCAN at 900 eV, with the PAW files Mg_pv, O_h_GW": {"eV": 10.15, "percent_over_r²SCAN": 1.1}}, "the_methods_agree_on_its_sign": true}, "spin": "In r²SCAN, a start from parallel moments on the atoms around the damage finds no lower state with spin."}, "projectiles_from_r²SCAN's_threshold_for_any_damage": {"about": "The least energy with which each could hand a free atom of this element 93.0 eV, in one head-on collision. These aren't a real ion's thresholds: it loses energy on its way in and pushes on several atoms at once, but in a compound can hand on more by way of another element's atom.", "ions_eV": {"H": 608.0, "He": 192.0, "B": 109.0, "F": 94.4, "Ar": 98.9, "As": 126.0, "Xe": 176.0}, "electron_keV": 635.0}, "repeats": [{"method": "PBEsol in place of r²SCAN, at its own lattice constants", "about": "Its search began at the main one's two deciding kicks, and has the same steps of 9.5%, so a smaller change may not show. Even two runs of one kick with the same settings can end differently, as tiny differences grow, so a change needn't come from what was altered.", "threshold_for_any_lasting_damage_eV": 77.5, "percent_over_the_main_one": -17, "kicks_that_left_no_damage_eV": [74.0], "kicks_that_left_damage_eV": [81.0, 88.7, 97.2]}], "structures": {"about": "Lengths are in Å, positions are Cartesian, and atoms are counted from 0.", "primitive_cell": {"symbols": ["Mg", "O"], "cell": [[0.0, 2.0975, 2.0975], [2.0975, 0.0, 2.0975], [2.0975, 2.0975, 0.0]], "positions": [[0.0, 0.0, 0.0], [2.0975, 2.0975, 2.0975]]}, "struck_atom_of_the_primitive_cell": 0, "supercell_in_primitive_vectors": [[5, -2, -3], [3, 3, -2], [4, -2, 2]], "struck_atom_of_the_supercell": {"number": 0, "starts_at": [0.0, 0.0, 0.0]}, "supercell_after_the_kick_of_97.2_eV": {"symbols": ["Mg", "O", "Mg", "O", "Mg", "O", "Mg", "O", "Mg", "O", "Mg", "O", "Mg", "O", "Mg", "O", "Mg", "O", "Mg", "O", "Mg", "O", "Mg", "O", "Mg", "O", "Mg", "O", "Mg", "O", "Mg", "O", "Mg", "O", "Mg", "O", "Mg", "O", "Mg", "O", "Mg", "O", "Mg", "O", "Mg", "O", "Mg", "O", "Mg", "O", "Mg", "O", "Mg", "O", "Mg", "O", "Mg", "O", "Mg", "O", "Mg", "O", "Mg", "O", "Mg", "O", "Mg", "O", "Mg", "O", "Mg", "O", "Mg", "O", "Mg", "O", "Mg", "O", "Mg", "O", "Mg", "O", "Mg", "O", "Mg", "O", "Mg", "O", "Mg", "O", "Mg", "O", "Mg", "O", "Mg", "O", "Mg", "O", "Mg", "O", "Mg", "O", "Mg", "O", "Mg", "O", "Mg", "O", "Mg", "O", "Mg", "O", "Mg", "O", "Mg", "O", "Mg", "O", "Mg", "O", "Mg", "O", "Mg", "O", "Mg", "O", "Mg", "O", "Mg", "O", "Mg", "O", "Mg", "O", "Mg", "O", "Mg", "O", "Mg", "O", "Mg", "O", "Mg", "O", "Mg", "O", "Mg", "O", "Mg", "O", "Mg", "O", "Mg", "O", "Mg", "O", "Mg", "O", "Mg", "O", "Mg", "O", "Mg", "O", "Mg", "O", "Mg", "O", "Mg", "O", "Mg", "O", "Mg", "O", "Mg", "O", "Mg", "O", "Mg", "O", "Mg", "O", "Mg", "O"], "cell": [[-10.4877, 4.1951, 6.2926], [2.0975, 2.0975, 12.5853], [0.0, 12.5853, 4.1951]], "positions": [[0.0, 0.0, -4.22], [2.1, 2.1, 2.1], [0.0, 2.1, 2.1], [2.09, 4.19, 4.19], [-0.01, 6.28, 2.09], [2.01, 8.31, 4.18], [-2.09, 2.1, 4.19], [0.01, 4.2, 6.29], [-0.01, 4.19, 4.19], [2.1, 6.29, 6.29], [0.01, 2.1, 6.29], [2.1, 4.2, 8.38], [-4.19, 4.2, 4.21], [-2.08, 6.32, 6.3], [-2.1, 6.29, 4.2], [0.0, 8.4, 6.3], [-0.03, 8.36, 4.19], [2.11, 10.49, 6.29], [-2.07, 4.23, 6.3], [0.01, 6.3, 8.39], [0.01, 6.3, 6.29], [2.1, 8.39, 8.38], [0.01, 4.2, 8.4], [2.1, 6.29, 10.49], [-6.27, 4.34, 6.31], [-4.18, 6.31, 8.4], [-4.16, 6.32, 6.3], [-2.09, 8.4, 8.4], [-2.09, 8.4, 6.3], [0.0, 10.49, 8.39], [-0.01, 10.49, 6.31], [2.09, 12.59, 8.4], [-4.18, 4.21, 8.41], [-2.09, 6.3, 10.49], [-2.09, 6.3, 8.4], [0.0, 8.39, 10.49], [0.0, 8.39, 8.39], [2.09, 10.48, 10.48], [-2.09, 4.2, 10.5], [0.0, 6.29, 12.59], [0.0, 6.3, 10.49], [2.09, 8.38, 12.58], [0.0, 4.2, 12.58], [2.09, 6.29, 14.68], [-8.4, 6.3, 6.29], [-6.29, 8.39, 8.39], [-6.29, 8.39, 6.29], [-4.19, 10.48, 8.39], [-4.2, 10.48, 6.29], [-2.1, 12.59, 8.39], [-2.1, 12.58, 6.3], [0.0, 14.68, 8.39], [-8.37, 4.2, 8.4], [-6.29, 6.32, 10.51], [-6.28, 6.32, 8.42], [-4.19, 8.39, 10.49], [-4.19, 8.4, 8.39], [-2.1, 10.49, 10.49], [-2.1, 10.49, 8.39], [0.0, 12.58, 10.48], [0.0, 12.59, 8.39], [2.1, 14.69, 10.49], [-6.29, 4.23, 10.51], [-4.19, 6.3, 12.59], [-4.19, 6.3, 10.5], [-2.1, 8.39, 12.59], [-2.09, 8.39, 10.49], [-0.01, 10.48, 12.58], [0.0, 10.48, 10.49], [2.07, 12.57, 12.55], [-4.19, 4.2, 12.58], [-2.1, 6.29, 14.69], [-2.09, 6.29, 12.59], [-0.01, 8.38, 14.68], [0.0, 8.39, 12.58], [2.07, 10.47, 14.67], [-2.09, 4.19, 14.67], [0.0, 6.29, 16.78], [0.0, 6.29, 14.68], [2.07, 8.37, 16.78], [-8.4, 8.38, 8.39], [-6.3, 10.45, 10.49], [-6.3, 10.46, 8.36], [-4.2, 12.59, 10.49], [-4.21, 12.58, 8.39], [-2.06, 14.68, 10.49], [-8.39, 6.3, 10.49], [-6.29, 8.39, 12.59], [-6.29, 8.39, 10.49], [-4.2, 10.49, 12.58], [-4.19, 10.48, 10.49], [-2.09, 12.58, 12.58], [-2.09, 12.57, 10.49], [0.0, 14.68, 12.58], [-6.29, 6.3, 12.59], [-4.19, 8.39, 14.68], [-4.19, 8.39, 12.59], [-2.1, 10.48, 14.68], [-2.1, 10.49, 12.59], [-0.01, 12.57, 14.68], [-0.01, 12.58, 12.58], [4.11, 12.57, 14.6], [-4.19, 6.3, 14.67], [-2.1, 8.39, 16.78], [-2.1, 8.39, 14.68], [-0.01, 10.48, 16.78], [-0.01, 10.48, 14.68], [2.05, 12.58, 16.79], [-8.4, 12.57, 8.38], [-5.88, 15.09, 10.89], [-6.31, 14.66, 8.25], [-4.11, 16.86, 10.5], [-8.42, 10.46, 10.48], [-6.29, 12.6, 12.58], [-6.31, 12.44, 10.47], [-4.11, 14.69, 12.67], [-4.04, 14.7, 10.5], [-2.08, 16.79, 12.6], [-8.39, 8.39, 12.58], [-6.29, 10.49, 14.68], [-6.29, 10.48, 12.6], [-4.2, 12.58, 14.69], [-4.19, 12.6, 12.59], [-2.07, 14.68, 14.71], [-2.07, 14.69, 12.62], [0.0, 16.79, 14.69], [-8.4, 6.31, 18.9], [-6.28, 8.39, 16.78], [-6.3, 8.39, 14.69], [-4.19, 10.49, 16.77], [-4.19, 10.49, 14.68], [-2.1, 12.58, 16.78], [-2.1, 12.58, 14.68], [0.0, 14.68, 16.79], [0.0, 14.68, 14.69], [2.1, 16.79, 16.79], [-6.28, 6.27, 16.78], [-4.19, 8.43, 18.88], [-4.19, 8.4, 16.77], [-2.09, 10.49, 18.88], [-2.1, 10.49, 16.78], [0.0, 12.59, 18.88], [-0.01, 12.58, 16.78], [2.1, 14.68, 18.88], [-8.55, 14.67, 10.47], [-6.28, 16.86, 12.67], [-8.39, 12.59, 12.56], [-6.29, 14.69, 14.72], [-6.27, 14.7, 12.73], [-4.18, 16.79, 14.7], [-8.39, 10.49, 14.68], [-6.3, 12.58, 16.78], [-6.29, 12.58, 14.69], [-4.19, 14.68, 16.78], [-4.16, 14.69, 14.71], [-2.09, 16.78, 16.78], [-8.39, 8.4, 16.78], [-6.3, 10.48, 18.87], [-6.29, 10.49, 16.78], [-4.2, 12.56, 18.85], [-4.19, 12.58, 16.77], [-2.1, 14.68, 18.87], [-2.09, 14.68, 16.79], [0.0, 16.78, 18.88], [-8.4, 14.68, 14.69], [-6.3, 16.78, 16.78], [-8.39, 12.58, 16.78], [-6.31, 14.67, 18.86], [-6.3, 14.68, 16.78], [-4.2, 16.78, 18.84], [-8.39, 10.49, 18.88], [-6.31, 12.56, 20.96], [-6.3, 12.58, 18.87], [-4.21, 14.6, 20.9], [-4.2, 14.65, 18.85], [-2.11, 16.78, 20.99], [-8.4, 16.78, 16.77], [-6.29, 18.88, 18.87], [-8.4, 14.67, 18.87], [-4.62, 16.37, 22.67], [-6.33, 16.77, 18.85], [-4.19, 18.87, 20.99], [-8.42, 16.75, 20.94], [-6.28, 18.87, 23.08]]}}, "run_times": ["r²SCAN relaxation of the crystal's own cell in VASP (2 atoms): 17 s on 16 vCPUs (AMD EPYC).", "r²SCAN relaxation in VASP (184 atoms): 409 s on 32 vCPUs (AMD EPYC).", "a leg of a r²SCAN trajectory in VASP, 21 runs (184 atoms): 297 to 3,712 s each on 32 vCPUs (AMD EPYC, Intel Xeon).", "r²SCAN relaxation after a trajectory, in VASP, 2 runs (184 atoms): 658 to 957 s each on 32 vCPUs (AMD EPYC).", "single points in VASP (r²SCAN, PBEsol, RPBE), 3 runs (184 atoms): 186 to 319 s each on 32 vCPUs (AMD EPYC).", "single point in VASP (r²SCAN), 7 runs (184 atoms): 180 to 418 s each on 32 vCPUs (AMD EPYC, Intel Xeon).", "single points in VASP (r²SCAN, HSE06), 3 runs (184 atoms): 754 to 955 s each on 32 vCPUs (AMD EPYC, Intel Xeon).", "r²SCAN single point in VASP, with Bader's charges by critic2 (184 atoms): 137 s on 32 vCPUs (AMD EPYC).", "PBEsol relaxation of the crystal's own cell in VASP (2 atoms): 9 s on 16 vCPUs (AMD EPYC).", "PBEsol relaxation in VASP (184 atoms): 137 s on 32 vCPUs (AMD EPYC).", "a leg of a PBEsol trajectory in VASP, 7 runs (184 atoms): 725 to 3,641 s each on 32 vCPUs (AMD EPYC, Intel Xeon).", "PBEsol relaxation after a trajectory, in VASP, 3 runs (184 atoms): 190 to 416 s each on 32 vCPUs (AMD EPYC)."]}